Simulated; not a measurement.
{"formula": "LaInGe2", "space_group": "P4_2mc", "property": "orbital make-up of the electronic states", "method": {"name": "r²SCAN, with Löwdin's projections of the states", "program": "our DFT code", "known_error": "In our tests on 61 crystals, our DFT code and VASP agreed within 0.05 eV on a centre and 1 point on a share nine times in ten, but another choice of orbitals often changes a share by 10 to 60% of itself, and typically moves a centre by 0.1 eV, or by 0.3 for an early metal's d and 0.7 for a metal's p."}, "notes": ["Our DFT code projects the states on free atoms' orbitals, made orthogonal by Löwdin's method, and our own script averages over energy, so counts and shares are approximate.", "A shell's centre is the mean energy of the middle 80% of its filled states, over all its element's atoms, and its marks are the means around their 10% and 90% points. Its count includes its share of the bonds, so a formally empty shell has one too.", "Energies are from the Fermi level, and states are counted down to −12 eV, or −17 for La 5d, In 5s, In 5p, Ge 4s and Ge 4p. A shell may have gaps between its marks, so its centre is a mean and needn't be a level. Weight in a distant band can pull a mark far out, and the centre too.", "Densities of states are of both spins, and are converged to about 5%, except beside narrow peaks and in dips. Those at the Fermi level are averaged over about 0.1 eV, so beside a steep edge they take in its tail.", "The rest of the states lies in shells that aren't named, such as most elements' outer s, or in no orbital, as between the atoms. Most metals' empty p shells aren't projected on, so their neighbours' counts and shares take in part of that weight.", "The d shell of La is wide enough to take in part of the neighbours' states, so its weight in the filled states and at the Fermi level can be too high.", "The f shell of La is empty in the free atom, so its count is mixed in from other states, and its weight in the filled states and at the Fermi level depends much on the projection.", "These states are calculated without spin–orbit coupling, which would split In 5p."], "values": {"filled_shells": {"La 5d": {"electrons_per_atom": 2.2, "centre_eV": -2.6, "lower_mark_eV": -7.6, "upper_mark_eV": -0.5}, "La 4f": {"electrons_per_atom": 0.2, "centre_eV": -1.56, "lower_mark_eV": -5.0, "upper_mark_eV": -0.3}, "In 5s": {"electrons_per_atom": 1.2, "centre_eV": -5.01, "lower_mark_eV": -8.9, "upper_mark_eV": -1.2}, "In 5p": {"electrons_per_atom": 1.7, "centre_eV": -3.61, "lower_mark_eV": -9.9, "upper_mark_eV": -0.9}, "Ge 4s": {"electrons_per_atom": 1.4, "centre_eV": -8.23, "lower_mark_eV": -10.7, "upper_mark_eV": -3.9}, "Ge 4p": {"electrons_per_atom": 2.6, "centre_eV": -2.86, "lower_mark_eV": -7.0, "upper_mark_eV": -0.9}}, "states_at_the_fermi_level_per_eV_per_atom": 0.23, "mean_states_per_eV_per_atom_in_ranges_from_the_fermi_level": {"−1.5 to 0 eV": 0.41, "−0.3 to 0 eV": 0.3, "0 to 0.3 eV": 0.31, "0 to 1.5 eV": 0.58}, "shares_at_the_fermi_level_percent": {"Ge 4p": 39, "La 5d": 29, "In 5p": 12, "La 4f": 7, "Ge 4s": 6, "In 5s": 4, "the rest": 3}, "states_at_the_fermi_level_per_eV_per_atom_of_its_element": {"La 5d": 0.27, "La 4f": 0.069, "In 5s": 0.038, "In 5p": 0.11, "Ge 4s": 0.029, "Ge 4p": 0.18}}, "structure": {"cell": {"a": 4.293, "c": 10.624}, "sites": [["La", "2a", 0, 0, 0], ["In", "2c", 0, 0.5, 0.2316], ["Ge", "2b", 0.5, 0.5, 0.4148], ["Ge", "2c", 0, 0.5, 0.7482]], "relaxed_in": "r²SCAN", "starting_structure": "a calculated one from the Alexandria database"}, "ground_state": {"method": "r²SCAN", "program": "our DFT code", "energy_above_hull_meV_per_atom": 74, "magnetic_order": "none"}, "notes_on_the_results": {"notes": ["Within 1.5 eV of the Fermi level the density of states, per eV and atom and averaged over about 0.1 eV, is highest (0.75) at the upper end of that range. Within 1.5 eV of the Fermi level it is lowest (0.19) at −0.05 eV."]}, "run_times": {"this_property": ["Our DFT code, r²SCAN single point with density of states (8 atoms, 256 k-points, 1,575-point k-mesh for the density of states): 32 s on 16 vCPUs (Intel Xeon)."]}}